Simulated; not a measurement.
{"formula": "Ga2SbP", "space_group": "P-4m2", "property": "Bader charges", "method": {"name": "r²SCAN+rVV10, with Bader's analysis of the density", "program": "our DFT code", "known_error": "In our tests on over 100 crystals, our DFT code's and VASP's mean charges of an element differed by 0.01 e in the median, and by about 0.3 e at most, in perchlorates, where our DFT code's match a calculation with all the electrons."}, "notes": ["A Bader charge is not an oxidation state: in a salt it's usually smaller, and in an alloy it also counts how the atoms share the space.", "Our own script averages the atoms' charges, and gives any maximum of the density on a bond between two like atoms of a non-metal or metalloid to those atoms.", "The values leave out spin–orbit coupling.", "The remaining notes are on the crystal's structure and ground state.", "With spin–orbit coupling a gap in r²SCAN+rVV10 is usually too narrow, so it needn't be nearer the real one than the gap without."], "caution": "The crystal's structure or ground state is in some doubt; see the notes after the results.", "values": {"mean_charges_e": {"Ga": 0.64, "Sb": -0.41, "P": -0.86}, "mean_basin_volumes_Å3": {"Ga": 17.5, "Sb": 33.8, "P": 27.3}}, "structure": {"cell": {"a": 4.075, "c": 5.787}, "sites": [["Ga", "2g", 0, 0.5, 0.2761], ["Sb", "1a", 0, 0, 0], ["P", "1c", 0.5, 0.5, 0.5]], "relaxed_in": "r²SCAN+rVV10", "starting_structure": "a calculated one from the Open Quantum Materials Database"}, "ground_state": {"method": "r²SCAN+rVV10", "program": "our DFT code", "energy_above_hull_meV_per_atom": 77, "magnetic_order": "none"}, "notes_on_the_results": {"notes": ["The remaining notes are on the crystal's structure and ground state.", "In r²SCAN+rVV10, a gap as narrow as this crystal's is often half the real one, or less."]}, "run_times": {"this_property": ["Our DFT code, r²SCAN+rVV10 single point with Bader charges (4 atoms, 392 k-points): 8 s on 4 vCPUs (AMD EPYC)."]}}